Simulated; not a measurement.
{"property": "hyperfine couplings of a paramagnetic defect, as ESR and ENDOR would see them", "host": "monoclinic ZrO₂", "formula": "ZrO2", "defect": "Ge on a site of Zr next to Hf on a site of Zr", "symbol": "Ge_Zr–Hf_Zr", "charge": 1, "spin_S": "1/2", "method": "Every coupling is calculated by DFT, and not measured, in the plane-wave PAW program VASP 6.6.1 (a patched build), with the tensors as in Szász, Hornos, Marsman and Gali (Phys. Rev. B 88, 075202). Each is under its method's name: the screened hybrid HSE06; DD-PBE0, an unscreened hybrid with a share of 1/ε∞ = 0.206 of exact exchange (with ε∞ from r²SCAN in our DFT code); the meta-GGA r²SCAN; or the GGA PBEsol. With less exact exchange a trapped carrier tends to spread further. The cell has 144 sites, on r²SCAN's lattice from our DFT code, with the Γ point alone, a cutoff of 400 eV and the PAW files Ge_d_GW, Hf_sv, O and Zr_sv_GW. The starting structure and the spin came from an earlier search over sites, shapes and spins, in r²SCAN and HSE06 in our DFT code. HSE06 relaxed it at that spin, aiming at forces under 0.05 eV/Å. Each method was then made self-consistent at that one structure and spin, from HSE06's orbitals. The contact term includes VASP's perturbative term for the core's polarisation at O, which VASP finds with a GGA's potential in every method. It leaves out the frozen core's polarisation at Ge, Hf and Zr. No quadrupole coupling is given for Hf, as the field gradient there depends too much on the PAW file or on spin–orbit coupling. The calculation is scalar-relativistic, with no spin–orbit coupling, and so has no g shift and no orbital term. It has no vibrations either. Nuclear spins, moments and abundances are from EasySpin's table, after Stone (IAEA INDC(NDS)-0658 and 0650).", "lab_check": "For nuclei other than transition-metal guests' own, the method passed its check against 73 measured couplings of 45 centres: HSE06's median error in a coupling's size was 7%, with 65 within 30%. DD-PBE0's was 7%, r²SCAN's 10% and PBEsol's 19%. HSE06's median error in 16 measured quadrupole couplings' sizes was 8%, and 58 of 71 centres had the point group of their source's model. Signs weren't checked, and many of the measured values were read from abstracts or from others' tables. Another 8 measured centres have no finished calculation.", "known_error": "In tests in HSE06 on a few centres, the largest coupling of the atom with the most spin changed by up to 7% in a cell twice as large (5 centres, in SiC, AlN, Si₃N₄ and HfO₂), by up to 3% with a higher cutoff and finer grids (9 centres), and by under 1% when relaxed further (10). In the first two of those tests, weaker couplings changed by up to 11% and 6%. All of those were at the Γ point. For five more centres in smaller cells of InGaZnO₄, In₂O₃ and ZnO, three of them at a mean-value point, the higher cutoff and finer grids changed none by over 4%. In narrower gaps the spin reaches further, and the errors are larger: for Se⁺ in Si, in PBEsol, 512 sites on a mesh changed the nearest Si's coupling by about 20%, and a weaker one by over a factor of two. Each PAW file was tested on a few small radicals or free ions, against all-electron X2C in PySCF in the same functional, with the coupling's operator by our own code. Each isotope below has VASP's error in a for the worst test with s-like spin, and for the worst with pure p or d spin, whose a comes from polarisation alone, where there was such a test. Those errors are percentages of the all-electron HSE06 value, and a positive one lies on the side away from zero. With p or d spin, much of r²SCAN's and PBEsol's difference from HSE06 in a is this error in the core's treatment, so b and the atoms' spins compare the functionals more fairly. The field gradients weren't tested in that way. Quadrupole couplings of B, Zn, Ga, Ge and In may be somewhat off. Searching 61 defects again, with three times the random moves, found a lower state at 7 of their 183 stable charges (4%).", "definitions": "Couplings are for H = S·A·I, with the state's whole spin S, and include the sign of the isotope's magnetic moment. The isotropic part a is the contact term. The axial part b is half of the dipolar principal value of largest size, so an axial tensor has a + 2b along its axis and a − b across it. At g = 2, 28.0 MHz splits a line by 1 mT. Vzz is the electric field gradient's principal value of largest size, and η is |Vxx − Vyy|/|Vzz|. In the methods other than HSE06, b and Vzz are from the principal values whose axes lie nearest to HSE06's. An atom's spin is the net spin, in electrons, of all the space that is nearer to it than to any other atom, so a vacancy's is shared among its neighbours. The parts by angular momentum are those within its PAW sphere, which misses much of a diffuse orbital and can take in some of a neighbour's. Places are in Å from the defect's middle. They and the axes are in the Cartesian frame of the primitive cell below. A small v is a vacancy.", "notes": ["A small a of Zr is rough, and wasn't used in finding the point group. The couplings were calculated with VASP's fine grid doubled. "], "structure_in_HSE06": {"in_words": "One Ge lies on a 7-fold site of Zr, with 6 O at 1.85 to 2.15 Å. One Hf lies on a 7-fold site of Zr, with 7 O at 2.02 to 2.26 Å. Those two atoms are 3.86 Å apart.", "atoms_as_element_x_y_z_spin": ["Ge -0.98 -0.20 -1.65 0.00", "Hf 0.98 0.20 1.65 -0.01", "O -2.50 0.85 -1.78 0.00", "O -1.83 -1.60 -0.72 0.03", "O -1.62 -0.88 -3.31 0.00", "O -0.15 0.78 -0.22 0.10", "O 0.56 -1.28 -2.25 0.02", "O 2.07 1.69 0.85 0.00", "O 2.68 -0.92 1.92 0.02", "O 1.72 0.88 3.49 0.00", "O 0.54 -1.49 0.43 0.77", "O -0.59 1.34 2.53 0.00", "O 0.18 1.29 -2.70 0.00", "O -0.16 -1.35 2.85 0.02"]}, "spin_on_all_atoms_by_element": {"HSE06": {"Ge": 0.0, "Hf": -0.01, "O": 1.04, "Zr": -0.02}, "DD-PBE0": {"Ge": 0.0, "Hf": -0.01, "O": 1.04, "Zr": -0.02}, "r²SCAN": {"Ge": 0.0, "Hf": -0.01, "O": 1.04, "Zr": -0.02}, "PBEsol": {"Ge": 0.0, "Hf": -0.01, "O": 1.03, "Zr": -0.01}}, "isotopes": {"¹⁷⁷Hf": {"I": "7/2", "γ/2π_MHz/T": 1.728, "Q_barn": 3.37, "natural_abundance_percent": 18.6, "tests_on_radicals": {"with pure d spin": "none", "with s-like spin": {"all_electron_a_in_HSE06_MHz": 511, "VASP's_error_percent": {"HSE06": 10, "r²SCAN": 10, "PBEsol": 12}}, "VASP's_error_in_b_in_HSE06_percent": -7}}, "⁷³Ge": {"I": "9/2", "γ/2π_MHz/T": -1.49, "Q_barn": -0.19, "natural_abundance_percent": 7.73, "tests_on_radicals": {"with s-like spin": {"all_electron_a_in_HSE06_MHz": -209, "VASP's_error_percent": {"HSE06": -3, "r²SCAN": -4, "PBEsol": 0}}, "with pure p spin": {"all_electron_a_in_HSE06_MHz": -60.2, "VASP's_error_percent": {"HSE06": -12, "r²SCAN": -18, "PBEsol": 1}}, "VASP's_error_in_b_in_HSE06_percent": -1}}, "¹⁷O": {"I": "5/2", "γ/2π_MHz/T": -5.774, "Q_barn": -0.0256, "natural_abundance_percent": 0.038, "tests_on_radicals": {"with s-like spin": {"all_electron_a_in_HSE06_MHz": -275, "VASP's_error_percent": {"HSE06": 3, "r²SCAN": 15, "PBEsol": 6}}, "with pure p spin": {"all_electron_a_in_HSE06_MHz": -58.8, "VASP's_error_percent": {"HSE06": 5, "r²SCAN": 69, "PBEsol": 19}}, "VASP's_error_in_b_in_HSE06_percent": 2}}, "⁹¹Zr": {"I": "5/2", "γ/2π_MHz/T": -3.975, "Q_barn": -0.176, "natural_abundance_percent": 11.22, "tests_on_radicals": {"with pure d spin": {"all_electron_a_in_HSE06_MHz": 241, "VASP's_error_percent": {"HSE06": 16, "r²SCAN": 58}}, "with s-like spin": {"all_electron_a_in_HSE06_MHz": -255, "VASP's_error_percent": {"HSE06": -12, "r²SCAN": -9, "PBEsol": -10}}, "VASP's_error_in_b_in_HSE06_percent": 0}}}, "about_the_shells": "No symmetry was imposed on the runs. The approximate point group has those of the crystal's operations that keep the nearby atoms within 0.07 Å (0.2 Å in a flexible network, if its bonds match), and the main spins and their couplings within 15%, in HSE06 or on a mesh if one was run. Spins and tensors are averaged over it, since the supercell and its k-point often have less symmetry than the defect. Where they split like nuclei by more than that, the group found is too low. A shell is the nuclei of one element that lie about as far from the defect's middle and whose principal values match within about 5% of the largest, by symmetry or by chance. Its values are their mean, and its place, neighbours and axis are those of one of them. Only the defect's own atoms, those with the most spin and the most strongly coupled are given, and none that lies nearly as close to the defect's image in the next cell. The values are for one frozen structure, whose spin can be gathered on fewer atoms than ESR finds. A real centre that hops or tunnels between like distortions shows their average, and one on another of the host's sites may differ.", "approximate_point_group": "C1", "shells": [{"nucleus": "¹⁷⁷Hf", "count": 1, "role": "the defect's own", "place_Å": "0.98 0.20 1.65", "from_the_nearest_atom_with_the_most_spin_Å": 2.13, "neighbours": "7 O at 2.02 to 2.26 Å", "spin_on_each_atom": {"HSE06": -0.014, "DD-PBE0": -0.013, "r²SCAN": -0.013, "PBEsol": -0.01}, "spin_in_its_sphere_in_HSE06": {"s": -0.001, "p": -0.001, "d": -0.013}, "isotropic_a_MHz": {"HSE06": -21.0, "DD-PBE0": -20.3, "r²SCAN": -19.8, "PBEsol": -15.8}, "axial_b_MHz": {"HSE06": -0.7, "DD-PBE0": -0.66, "r²SCAN": -0.68, "PBEsol": -0.61}, "principal_values_in_HSE06_MHz": [-22.4, -21.0, -19.7]}, {"nucleus": "⁷³Ge", "count": 1, "role": "the defect's own", "place_Å": "-0.98 -0.20 -1.65", "from_the_nearest_atom_with_the_most_spin_Å": 2.88, "neighbours": "6 O at 1.85 to 2.15 Å", "spin_on_each_atom": {"HSE06": -0.003, "DD-PBE0": -0.003, "r²SCAN": -0.003, "PBEsol": -0.002}, "spin_in_its_sphere_in_HSE06": {"p": -0.002, "d": -0.001}, "isotropic_a_MHz": {"HSE06": -0.45, "DD-PBE0": -0.46, "r²SCAN": -0.09, "PBEsol": 0.58}, "axial_b_MHz": {"HSE06": -0.1, "DD-PBE0": -0.1, "r²SCAN": -0.1, "PBEsol": -0.09}, "principal_values_in_HSE06_MHz": [-0.64, -0.43, -0.29], "axis_of_b_in_HSE06": "-0.53 0.69 -0.50", "quadrupole_coupling_eQVzz/h_MHz": {"HSE06": -21.9, "DD-PBE0": -21.5, "r²SCAN": -20.7, "PBEsol": -19.9}, "η_in_HSE06": 0.09}, {"nucleus": "¹⁷O", "count": 1, "role": "the one with the most spin in HSE06", "place_Å": "0.54 -1.49 0.43", "neighbours": "1 Hf at 2.13 Å and 2 Zr at 2.21 to 2.22 Å", "spin_on_each_atom": {"HSE06": 0.767, "DD-PBE0": 0.741, "r²SCAN": 0.68, "PBEsol": 0.55}, "spin_in_its_sphere_in_HSE06": {"s": 0.012, "p": 0.636}, "isotropic_a_MHz": {"HSE06": -50.2, "DD-PBE0": -45.3, "r²SCAN": -87.9, "PBEsol": -24.6}, "core's_part_of_a_in_HSE06_MHz": 102, "axial_b_MHz": {"HSE06": -119, "DD-PBE0": -115, "r²SCAN": -107, "PBEsol": -84.3}, "principal_values_in_HSE06_MHz": [-288, 68.9, 68.1], "axis_of_b_in_HSE06": "0.47 -0.58 0.67", "quadrupole_coupling_eQVzz/h_MHz": {"HSE06": -12.6, "DD-PBE0": -12.2, "r²SCAN": -10.8, "PBEsol": -7.91}, "η_in_HSE06": 0.07}, {"nucleus": "¹⁷O", "count": 1, "place_Å": "-0.15 0.78 -0.22", "from_the_nearest_atom_with_the_most_spin_Å": 2.46, "neighbours": "1 Ge at 1.92 Å, 1 Hf at 2.26 Å and 2 Zr at 2.28 to 2.79 Å", "spin_on_each_atom": {"HSE06": 0.1, "DD-PBE0": 0.107, "r²SCAN": 0.116, "PBEsol": 0.128}, "spin_in_its_sphere_in_HSE06": {"s": 0.003, "p": 0.088}, "isotropic_a_MHz": {"HSE06": -17.2, "DD-PBE0": -16.1, "r²SCAN": -21.2, "PBEsol": -11.6}, "core's_part_of_a_in_HSE06_MHz": 14.6, "axial_b_MHz": {"HSE06": -17.1, "DD-PBE0": -18.1, "r²SCAN": -19.2, "PBEsol": -19.8}, "principal_values_in_HSE06_MHz": [-51.4, -0.21, 0.08], "axis_of_b_in_HSE06": "-0.33 0.89 -0.32", "quadrupole_coupling_eQVzz/h_MHz": {"HSE06": -4.55, "DD-PBE0": -4.44, "r²SCAN": -4.24, "PBEsol": -4.06}, "η_in_HSE06": 0.68}, {"nucleus": "¹⁷O", "count": 1, "place_Å": "2.14 -3.53 0.86", "from_the_nearest_atom_with_the_most_spin_Å": 2.62, "neighbours": "3 Zr at 2.06 to 2.15 Å", "spin_on_each_atom": {"HSE06": 0.07, "DD-PBE0": 0.076, "r²SCAN": 0.088, "PBEsol": 0.105}, "spin_in_its_sphere_in_HSE06": {"s": 0.002, "p": 0.062}, "isotropic_a_MHz": {"HSE06": -11.0, "DD-PBE0": -10.3, "r²SCAN": -14.7, "PBEsol": -7.46}, "core's_part_of_a_in_HSE06_MHz": 10.2, "axial_b_MHz": {"HSE06": -12.1, "DD-PBE0": -13.0, "r²SCAN": -14.7, "PBEsol": -16.2}, "principal_values_in_HSE06_MHz": [-35.2, 1.27, 1.0], "axis_of_b_in_HSE06": "-0.65 0.76 0.01", "quadrupole_coupling_eQVzz/h_MHz": {"HSE06": -0.66, "DD-PBE0": -0.76, "r²SCAN": -0.96, "PBEsol": -1.23}, "η_in_HSE06": 0.85}, {"nucleus": "¹⁷O", "count": 1, "place_Å": "-1.83 -1.60 -0.72", "from_the_nearest_atom_with_the_most_spin_Å": 2.63, "neighbours": "1 Ge at 1.89 Å and 2 Zr at 2.14 to 2.28 Å", "spin_on_each_atom": {"HSE06": 0.034, "DD-PBE0": 0.036, "r²SCAN": 0.044, "PBEsol": 0.059}, "spin_in_its_sphere_in_HSE06": {"s": 0.001, "p": 0.031}, "isotropic_a_MHz": {"HSE06": -2.98, "DD-PBE0": -2.66, "r²SCAN": -4.95, "PBEsol": -2.31}, "core's_part_of_a_in_HSE06_MHz": 5.08, "axial_b_MHz": {"HSE06": -6.39, "DD-PBE0": -6.75, "r²SCAN": -7.85, "PBEsol": -9.4}, "principal_values_in_HSE06_MHz": [-15.8, 3.57, 3.25], "axis_of_b_in_HSE06": "0.89 -0.14 0.43", "quadrupole_coupling_eQVzz/h_MHz": {"HSE06": -5.32, "DD-PBE0": -5.26, "r²SCAN": -5.03, "PBEsol": -4.85}, "η_in_HSE06": 0.64}, {"nucleus": "¹⁷O", "count": 1, "place_Å": "-0.16 -1.35 2.85", "from_the_nearest_atom_with_the_most_spin_Å": 2.52, "neighbours": "3 Zr at 2.15 to 2.27 Å and 1 Hf at 2.26 Å", "spin_on_each_atom": {"HSE06": 0.02, "DD-PBE0": 0.021, "r²SCAN": 0.025, "PBEsol": 0.029}, "spin_in_its_sphere_in_HSE06": {"s": 0.001, "p": 0.019}, "isotropic_a_MHz": {"HSE06": -5.53, "DD-PBE0": -5.32, "r²SCAN": -6.4, "PBEsol": -4.51}, "core's_part_of_a_in_HSE06_MHz": 3.08, "axial_b_MHz": {"HSE06": -4.04, "DD-PBE0": -4.19, "r²SCAN": -4.71, "PBEsol": -4.89}, "principal_values_in_HSE06_MHz": [-13.6, -1.52, -1.44], "axis_of_b_in_HSE06": "-0.45 0.36 0.82", "quadrupole_coupling_eQVzz/h_MHz": {"HSE06": -0.68, "DD-PBE0": -0.67, "r²SCAN": -0.67, "PBEsol": -0.62}, "η_in_HSE06": 0.85}, {"nucleus": "⁹¹Zr", "count": 1, "place_Å": "1.40 -2.89 -1.06", "from_the_nearest_atom_with_the_most_spin_Å": 2.22, "neighbours": "7 O at 2.03 to 2.22 Å", "spin_on_each_atom": {"HSE06": -0.011, "DD-PBE0": -0.011, "r²SCAN": -0.011, "PBEsol": -0.009}, "spin_in_its_sphere_in_HSE06": {"s": -0.002, "p": -0.001, "d": -0.008}, "isotropic_a_MHz": {"HSE06": 9.18, "DD-PBE0": 8.84, "r²SCAN": 8.63, "PBEsol": 7.66}, "axial_b_MHz": {"HSE06": -0.55, "DD-PBE0": -0.53, "r²SCAN": -0.58, "PBEsol": -0.55}, "principal_values_in_HSE06_MHz": [10.2, 9.24, 8.09], "quadrupole_coupling_eQVzz/h_MHz": {"HSE06": -35.8, "DD-PBE0": -35.9, "r²SCAN": -36.2, "PBEsol": -36.5}, "η_in_HSE06": 0.09}], "agreement_between_methods": {"about": "Each is against HSE06. The overlap is 1 − Σ|s − s′|/Σ(|s| + |s′|) over all atoms, and is 1 where their spins are the same. The counts and the mean are over the shells above that have a principal value of 5 MHz or more in HSE06, and the mean is of the changes' sizes, in the principal value whose axis lies nearest to that of HSE06's largest. DD-PBE0 has nearly HSE06's share of exact exchange in this host, so their agreement is little test.", "DD-PBE0": {"overlap_of_the_atoms'_spins": 0.98, "shells_with_the_same_sign_of_a": "7 of 7", "same_strongest_shell": true, "mean_change_in_the_largest_principal_value_percent": 3}, "r²SCAN": {"overlap_of_the_atoms'_spins": 0.92, "shells_with_the_same_sign_of_a": "7 of 7", "same_strongest_shell": true, "mean_change_in_the_largest_principal_value_percent": 15}, "PBEsol": {"overlap_of_the_atoms'_spins": 0.8, "shells_with_the_same_sign_of_a": "7 of 7", "same_strongest_shell": true, "mean_change_in_the_largest_principal_value_percent": 18}}, "host_crystal": {"space_group": "P2_1/c", "primitive_cell_Å": ["5.1534 0.0000 -0.0098", "0.0000 5.2249 0.0000", "-0.8617 0.0000 5.2606"], "supercell_matrix": [[-1, -2, -1], [1, -2, 1], [-2, 1, 1]], "nearest_image_Å": 12.5}, "run_times": ["a rough start in PBEsol or PBEsol+U, an HSE06 relaxation, and the couplings in HSE06 and then in the three other methods, in VASP (144 atoms): 13,753 s on 16 vCPUs (Intel Xeon)."]}